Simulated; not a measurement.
{"material": "amorphous Al₃₄Ti₁₃Te₅₃ oxide", "nominal_atomic_percent": {"Al": 12.01, "O": 64.66, "Te": 18.73, "Ti": 4.59}, "how_its_cells_were_made": "The learned potential PET-MAD-S 1.6 cooled 6 melts of about 100 atoms (starting temperature 2800 to 3300 K) at 62 to 73 K/ps, with its pressure corrected to DFT's, to 45% of their starting temperature, and then to 300 K in a few ps. VASP, in r²SCAN+rVV10 without spin, then relaxed each glass's atoms and volume at 0 K. Springs kept the hot anions from pairing. So fast a quench leaves more disorder than a real glass has, and the composition may really crystallise or unmix.", "cell": "Number 6 of 6. One cell's values scatter about the glass's.", "atoms_in_the_cell": {"Al": 12, "O": 66, "Te": 19, "Ti": 5}, "structure": {"method": "A learned potential's quench, last relaxed in r²SCAN+rVV10 by our DFT code.", "cubic_cell_side_angstrom": 11.145, "positions_angstrom": {"Al": [[3.24, 4.87, 4.05], [4.93, 7.47, 6.26], [1.3, 8.41, 9.69], [6.41, 5.22, 3.81], [0.24, 5.87, 9.47], [7.68, 6.12, 5.93], [3.84, 7.32, 8.73], [0.61, 8.11, 4.56], [2.12, 5.67, 7.28], [6.41, 2.52, 10.09], [6.69, 8.47, 9.14], [0.73, 4.76, 4.44]], "O": [[0.14, 7.36, 6.24], [1.76, 0.49, 1.53], [1.79, 9.09, 5.45], [4.14, 2.18, 7.1], [0.68, 5.28, 11.11], [0.51, 4.98, 7.89], [3.27, 6.43, 3.24], [5.95, 6.26, 5.48], [10.84, 7.51, 9.94], [3.09, 4.45, 8.21], [3.81, 8.26, 1.22], [6.14, 0.45, 7.12], [8.81, 5.81, 0.88], [6.96, 4.23, 2.14], [4.86, 4.26, 3.72], [8.69, 0.0, 3.0], [6.52, 1.85, 3.05], [4.67, 11.07, 9.41], [2.16, 5.14, 5.53], [4.51, 6.07, 9.81], [10.74, 0.91, 8.14], [0.23, 6.41, 3.9], [1.6, 8.56, 2.99], [6.26, 10.62, 1.57], [1.15, 2.95, 0.98], [7.9, 8.25, 1.33], [5.48, 7.91, 7.97], [7.4, 4.0, 10.47], [3.59, 2.27, 2.18], [1.89, 6.76, 9.02], [6.87, 2.88, 8.26], [10.06, 9.82, 6.7], [2.18, 0.64, 8.39], [8.02, 5.13, 4.54], [3.19, 8.77, 9.6], [1.91, 3.87, 3.45], [6.36, 6.56, 2.61], [4.64, 8.64, 5.0], [6.26, 2.95, 5.66], [5.98, 2.01, 0.62], [0.57, 2.89, 9.7], [10.96, 1.96, 2.9], [9.5, 3.12, 7.87], [9.93, 0.92, 5.32], [1.34, 9.28, 0.13], [9.69, 9.63, 11.09], [3.45, 6.88, 7.04], [9.75, 5.09, 9.63], [5.72, 8.84, 10.58], [11.1, 0.57, 10.92], [7.35, 0.98, 9.84], [10.55, 4.68, 2.4], [4.82, 3.19, 9.5], [7.69, 9.74, 8.45], [2.03, 1.01, 4.39], [10.28, 9.03, 3.99], [4.75, 0.62, 4.63], [7.98, 7.47, 9.81], [3.56, 10.41, 6.58], [10.75, 3.64, 5.19], [0.71, 9.43, 8.41], [8.53, 7.67, 6.07], [4.81, 4.41, 0.74], [7.43, 8.82, 3.93], [7.76, 5.44, 7.54], [10.57, 7.52, 1.47]], "Te": [[0.75, 10.87, 7.21], [9.93, 8.03, 7.32], [4.19, 9.83, 10.89], [2.33, 7.28, 1.85], [10.64, 3.98, 0.55], [7.84, 0.42, 8.12], [7.4, 0.91, 1.58], [3.54, 4.5, 10.12], [0.23, 2.87, 7.81], [9.7, 2.39, 4.2], [9.66, 6.44, 2.71], [6.41, 1.13, 5.1], [6.81, 5.44, 0.69], [0.0, 10.22, 1.09], [1.62, 1.5, 10.95], [8.84, 10.06, 4.6], [3.31, 9.98, 4.72], [6.39, 8.52, 2.37], [5.32, 3.6, 7.32]], "Ti": [[8.41, 4.34, 8.75], [3.95, 0.48, 7.83], [9.25, 7.84, 11.06], [5.12, 3.08, 2.08], [1.81, 1.91, 2.98]]}}, "density": {"method": "The volume that VASP's r²SCAN+rVV10 gave after the learned potential's quench.", "known_error": "It was 4% from the measured density (root mean square) in 45 oxide glasses and dense films.", "g_per_cm3": 4.85}, "thermal_conductivity": {"method": "Calculated by the harmonic theory of Allen and Feldman, in r²SCAN+rVV10 without spin, by our plane-wave PAW DFT code. That relaxed the cell's atoms again at its volume, to 0.003 eV/Å, and found its force constants by perturbation theory, at 500 eV and Γ. They were interpolated to 4×4×4 wavevectors, with the long-ranged forces of the Born charges. A mode's diffusivity sums its couplings to the others by the heat flux, and we gave that sum's delta function a Gaussian's standard deviation of 1.1 meV, which is four spacings of the lower half of the modes. The modes have Bose–Einstein statistics, and the structure is frozen at every temperature. Anharmonicity, the long free paths of sound waves, any electrons' heat and a film's interfaces are left out.", "known_error": "It usually reads low, and it failed its check on films. For about 55 bulk oxide glasses at room temperature, it gave a median 0.8 of the measured value, and 0.65 to 1.1 for eight in ten. About a quarter of those were measured as diffusivities, which we multiplied by our own heat capacities. For 19 oxide and nitride films the median was 0.8 too, but that range was 0.5 to 1.6, and it predicted the changes between one laboratory's films no better than assuming none. In–Zn and In–Ga–Zn oxides read 0.45 to 0.75, and no oxide of Hf or Zr could be checked. Other temperatures are nearly unchecked, and the cold values can be much lower still, as Si₃N₄'s was at 100 K.", "at_300_k_w_per_m_k": 0.737, "along_x_y_and_z_at_300_k_w_per_m_k": [0.739, 0.705, 0.766], "by_temperature_w_per_m_k": {"100 K": 0.36, "150 K": 0.503, "200 K": 0.606, "250 K": 0.682, "300 K": 0.737, "400 K": 0.807, "500 K": 0.847, "600 K": 0.872}}, "dielectric_response": {"method": "Perturbation theory in r²SCAN+rVV10 by our DFT code, on a shifted 2×2×2 mesh, with the ions' part from the harmonic modes at Γ. One soft mode can dominate that part in a cell.", "known_error": "These weren't themselves checked against measurements. In 356 oxide cells both constants were a median 2% above those of a method in VASP, whose static constant erred by about 25% against measured oxides. That one was 1.6 to 1.8 times too high for five of nine films with much La or Zr, and only 0.4 to 0.6 of the four highest measured constants, those of Nb₂O₅, SrTa₂O₆, LaLuO₃ and a bismuth borate.", "electronic_dielectric_constant": 4.18, "static_dielectric_constant": 18.6, "mean_born_charges_e": {"Al": 3.15, "O": -2.15, "Te": 4.25, "Ti": 4.65}}, "run_times": ["r²SCAN+rVV10 relaxation, perturbation theory with a field and Allen–Feldman sums in our DFT code (102 atoms): 458 s on 16 vCPUs (AMD EPYC)."]}